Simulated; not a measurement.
{"formula": "CrNi5Zn4", "space_group": "P4/mmm", "property": "magnetic ground state among collinear orders", "method": {"name": "r²SCAN", "program": "dft", "known_error": "On metals of V to Ni other than oxides and halides in our tests, it told rightly whether a magnet has a net moment or is an antiferromagnet in 82 of 96, made strong magnets' net moments 14% too large on average, and gave moments to 13 of 22 that have no magnetic order. Its competing phases and elements may have used any of our builds. Put on one zero, their energies agreed within 0.13 meV per atom in nine of ten, but about one magnetic run in fifty ended in another state."}, "notes": ["The moments are spins alone, and a site's is that within a sphere whose radius is about 0.4 of its atom's shortest bond.", "r²SCAN puts the magnetic metals Cr, Fe and Co too low in energy beside many of their compounds, so one that has been made can seem unstable, most of all where that element is among its competing phases.", "Plain r²SCAN's moments in the antiferromagnetic metals that we tested were about right where the measured ones are large, but 1 to 2 μB too high where those are about 2 μB or less. Plain r²SCAN also gives moments, small or large, to many metals that have no magnetic order."], "caution": "Some of these results are doubtful; see the notes after them.", "structure": {"cell": {"a": 2.643, "c": 16.618}, "sites": [["Cr", "1a", 0, 0, 0], ["Ni", "1d", 0.5, 0.5, 0.5], ["Ni", "2h", 0.5, 0.5, 0.1039], ["Ni", "2h", 0.5, 0.5, 0.302], ["Zn", "2g", 0, 0, 0.2034], ["Zn", "2g", 0, 0, 0.4011]], "relaxed_in": "r²SCAN", "starting_structure": "a calculated one from the Alexandria database"}, "values": {"magnetic_order": "antiferromagnetic", "kind_of_order_is_decided_in_this_method": true, "net_moment_μB_per_formula_unit": 0.0, "site_moments_μB": {"Cr": [2.71, -2.71]}, "list_of_orders": [{"order": "the ground state's order (spins opposed in all of the Cr–Cr pairs at 2.64 Å and none at 16.62 Å)", "energy_meV_per_magnetic_atom": -405}, {"order": "spins opposed in all of the Cr–Cr pairs at 2.64 Å and all at 16.62 Å", "energy_meV_per_magnetic_atom": -375}, {"order": "spins opposed in half of the Cr–Cr pairs at 2.64 Å and all at 16.62 Å", "energy_meV_per_magnetic_atom": -217}, {"order": "spins opposed in none of the Cr–Cr pairs at 2.64 Å and all at 16.62 Å", "energy_meV_per_magnetic_atom": -18.0}, {"order": "parallel spins", "energy_meV_per_magnetic_atom": 0}]}, "ground_state": {"method": "r²SCAN", "program": "dft", "energy_above_hull_meV_per_atom": 10}, "notes_on_the_results": {"notes": ["By their coarse meshes of k-points, the list's energies can be several meV off.", "Spins are opposed in all of the Cr–Cr pairs at 2.64 Å and in none at 3.74 Å. The spins form alternating (110) layers, 1.9 Å apart.", "This is the lowest state found from 16 collinear starts. The list's distances and energies, per Cr, are from rougher runs with fewer k-points, on one structure close to the final one. With the two compared states relaxed and with the full k-points, this state lies 306 meV per Cr below parallel spins."]}}